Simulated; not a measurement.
{"formula": "NiCl2·2H2O", "space_group": "C2/m", "property": "magnetic ordering temperature, exchange couplings and magnons", "method": {"name": "r²SCAN+U+rVV10 (U = 2.4 eV on Ni) fit to collinear orders' energies, with a classical Monte Carlo", "program": "The DFT code and UppASD 6.0.2", "known_error": "On oxides and fluorides with a U it was mostly too low, and came within a quarter of the measured ordering temperature for 7 of 9 in our first test but only 1 of 11 in a second, where it gave 0.1 to 2 times the measured one, and it was far too high for a ferromagnetic iodide."}, "notes": ["These values belong to the calculated collinear order, which may well not be the real one, and another order would have others.", "The couplings are from the energies of collinear orders, with the relaxed crystal held. 20 runs were made, in cells of up to 36 atoms. The k-meshes have 24 to 48 points.", "The Curie–Weiss temperature is much rougher than an ordering temperature, and can have the wrong sign where couplings compete.", "A coupling's neighbours are the number of such pairs that an atom of its first site has, on average.", "With the same couplings, quantum spins S would have mean-field and Curie–Weiss temperatures (S + 1)/S times as large as these classical ones.", "With a U the couplings and magnons may still be too strong. Classical spins order too low, which can hide that in the temperature.", "The remaining notes are on the crystal's structure and ground state.", "In our tests on oxides of divalent Mn or Ni, the gap in r²SCAN with a U was mostly too narrow, by up to 1.8 eV.", "r²SCAN+U+rVV10 can choose the wrong magnetic order, or give one to a crystal that really has none."], "caution": "Some of these results are doubtful; see the notes after them.", "values": {"neel_temperature_K": null, "mean_field_temperature_K": null, "curie_weiss_temperature_K": 7.5, "model_keeps_the_order": null, "magnon_bandwidth_meV": null, "mean_spins_with_what_they_induce_μB": {"Ni": 2.0}, "chief_couplings": [{"pair": "Ni–Ni", "distance_Å": 3.48, "neighbours": 2, "spins": "parallel", "J_meV": 3.11}, {"pair": "Ni–Ni", "distance_Å": 6.29, "neighbours": 4, "spins": "opposed", "J_meV": -0.6}, {"pair": "Ni–Ni", "distance_Å": 6.96, "neighbours": 2, "spins": "parallel", "J_meV": -0.74}, {"pair": "Ni–Ni", "distance_Å": 7.0, "neighbours": 2, "spins": "parallel", "J_meV": -0.22}]}, "structure": {"cell": {"a": 7.004, "b": 8.559, "c": 3.481, "beta": 97.37}, "sites": [["Ni", "2a", 0, 0, 0], ["O", "4g", 0, 0.2362, 0], ["H", "8j", 0.0871, 0.3028, 0.1674], ["Cl", "4i", 0.241, 0, 0.5527]], "relaxed_in": "r²SCAN+U+rVV10 (U = 2.4 eV on Ni)", "starting_structure": "a calculated one from the Open Quantum Materials Database"}, "ground_state": {"method": "r²SCAN+U+rVV10", "program": "dft", "energy_above_hull_meV_per_atom": 3, "magnetic_order": "antiferromagnetic"}, "notes_on_the_results": {"notes": ["They are fitted to E = −Σ J e·e over pairs of unit vectors, so a positive J favours parallel spins. There are 7 couplings, out to 7.4 Å, which take in those of longer bonds. Of the couplings, 3 are too small to tell from none, and taken as none. The fit misses the energies by 0.12 meV per spin, where those energies span 8.6 meV per spin. So large a misfit could hide weak couplings that matter, so the results are rough.", "All of one atom's couplings add up to: Ni +6.70 meV. In such a sum each counts as positive where it favours this order. In the model, parallel spins lie 2.4 meV per spin above this order, with the structure held.", "Cooled in UppASD, the model ends in a spiral or canted state, 0.14 meV per spin below this order. That gain is 4.1% of the cooled state's energy. In that state the Ni–Ni pairs at 3.48 Å that are parallel in this order have a mean cosine of +0.81, and the Ni–Ni pairs at 6.96 Å that are parallel in this order have a mean cosine of +0.31. The gain is under twice what the fit misses its own energies by, so it doesn't show which state is really lower.", "In a classical Monte Carlo (UppASD) the cooled state orders at 12 K, against 27 K in mean field. Since that state isn't the collinear order that was calculated, neither of its temperatures is given as a value."]}, "run_times": {"this_property": ["r²SCAN+U+rVV10 single point, 20 runs (spin-polarised): from 3 s (18 atoms, 48 k-points) to 15 s (36 atoms, 24 k-points) on 16 vCPUs, summing to 2.1 min.", "UppASD, classical Heisenberg Monte Carlo temperature scan with the model's ground state (2 spins and 10 couplings per cell, supercells of some thousands of spins): 19 s on 16 vCPUs (Intel Xeon).", "Together these used 39 vCPU-minutes."]}}